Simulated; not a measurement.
{"material": "amorphous Sb₂₁Se₆₉S₁₀", "family": "infrared chalcogenide glasses", "design": {"base": "Se", "second": "Sb", "second_percent": 21, "third": "S", "third_percent": 10, "fourth": null, "fourth_percent": 0}, "nominal_atomic_percent": {"S": 10.0, "Sb": 21.0, "Se": 69.0}, "method": "One cell of this glass. A learned potential (a NEP) made a melt of about 100 atoms at 1400 K. The DFT code then cooled it on r²SCAN+rVV10's own forces, from 1200 to 300 K at 14 K/ps under 0.3 GPa, at Γ, with large-core PAW datasets, a cutoff of 300 eV, a smearing of 0.15 eV, steps of 7 fs and a loose convergence of the electrons. It then relaxed the atoms and the volume at 0 K, with its usual datasets. One cell's values scatter about the glass's. The load was chosen to bring six trial glasses near their measured densities when a learned potential cooled them. So fast a quench leaves more disorder than a real glass has, and the composition may really crystallise or unmix. The DFT code calculated the cells in r²SCAN+rVV10 at Γ, without spin. A cell counts as relaxed if no force is over 0.15 eV/Å. A learned potential proposes how the ions follow a strain or a field, and directions in which it slides are pinned. That can leave one cell's modulus a fifth too high. The moduli are Voigt's averages, an upper bound. Neighbours are counted within 0.4 Å of the sum of their covalent radii but not across four-membered rings, and their means are over the atoms. The mean bond length averages each kind of bond's median. The formation energy is from the elements' crystals, in the same build and at the same cutoff but on their own k-meshes, with no correction. The electrons' responses are plain r²SCAN's. ε∞ and the Born charges are by perturbation theory, on a shifted 2×2×2 mesh. The spectrum is the DFT code's, of independent electrons on a 2×2×2 mesh, with the empty bands raised by HSE06's shift. Tauc's line is fitted where α is 100,000 to 400,000 per cm. The index is at 1550 nm, from that spectrum alone. The index leaves out the defects' absorption, below the Tauc gap or under 0.25 eV in r²SCAN. From that cut up to the foot of the range of Tauc's fit, or to 0.2 eV above the cut if that is higher, ε₂ is capped by a curve of Tauc's form, (1 − cut/E)², which is scaled to meet the spectrum there, so that ε₂ falls to zero with no step. That shape is a choice. The cut, and the share of ε₂ that the cap keeps, are the whole glass's. A nearly gapless cell's index can be a fifth from the others'. In plain r²SCAN this cell's gap is 1.08 eV at Γ, but 0.93 eV on the spectrum's mesh, so a gap at Γ overstates its band gap.", "check_against_measurements": "None of these values has been checked against measurements.", "atoms_in_the_cell": {"S": 10, "Sb": 20, "Se": 67}, "density_g_per_cm3": 4.432, "youngs_modulus_gpa": null, "mean_coordination": 2.206, "mean_bond_length_angstrom": 2.48, "formation_energy_ev_per_atom": -0.033, "static_dielectric_constant": 11.272, "refractive_index": 2.755, "tauc_gap_ev": 1.43, "bulk_modulus_gpa": null, "shear_modulus_gpa": null, "electronic_dielectric_constant": 7.788, "hse06_gap_between_levels_at_gamma_ev": 1.63, "failures": [], "structure_relaxed_by_dft": {"cubic_cell_side_angstrom": 14.447, "positions_angstrom": {"S": [[2.674, 10.782, 13.317], [13.042, 13.326, 5.124], [7.873, 4.957, 11.385], [13.646, 2.781, 5.186], [8.28, 11.771, 2.326], [3.509, 4.595, 8.86], [9.048, 0.286, 0.111], [3.271, 0.108, 12.961], [11.053, 4.547, 7.099], [13.865, 8.79, 8.852]], "Sb": [[13.824, 2.232, 12.083], [13.213, 10.667, 10.368], [9.0, 2.418, 9.226], [7.902, 12.169, 4.754], [13.098, 5.131, 5.781], [3.334, 5.786, 5.497], [3.196, 2.401, 10.003], [10.265, 12.943, 1.517], [11.264, 6.239, 8.867], [4.659, 13.769, 7.487], [8.819, 8.433, 2.658], [7.571, 2.957, 12.748], [0.446, 2.949, 3.056], [1.386, 12.935, 13.385], [5.534, 5.76, 11.614], [4.256, 12.43, 1.48], [5.834, 4.66, 8.037], [10.565, 3.664, 1.46], [10.358, 13.196, 10.11], [11.888, 11.141, 4.737]], "Se": [[2.104, 7.4, 13.386], [1.66, 7.517, 6.482], [5.591, 2.972, 6.076], [4.718, 13.441, 11.743], [0.766, 13.106, 5.245], [10.269, 4.039, 4.001], [3.398, 13.29, 9.753], [2.984, 10.864, 7.428], [11.008, 9.55, 11.257], [10.583, 0.585, 8.308], [11.093, 7.741, 3.754], [8.57, 1.069, 4.644], [7.431, 8.415, 13.627], [7.058, 12.823, 8.104], [2.296, 8.908, 10.108], [4.956, 3.423, 12.639], [12.66, 5.223, 1.778], [7.137, 0.565, 1.127], [8.237, 8.85, 5.162], [13.778, 5.096, 14.157], [9.962, 11.857, 13.648], [10.46, 2.818, 11.363], [12.482, 8.544, 7.147], [5.88, 13.856, 4.485], [5.204, 10.007, 1.397], [13.938, 2.946, 8.715], [1.167, 12.455, 7.516], [0.057, 5.13, 7.986], [5.439, 6.775, 6.614], [3.871, 7.238, 3.398], [2.794, 9.445, 5.618], [10.873, 1.839, 4.557], [7.753, 7.789, 9.999], [8.674, 5.322, 0.705], [2.077, 6.352, 2.197], [13.005, 6.955, 12.967], [3.761, 10.013, 11.526], [5.738, 6.806, 14.016], [11.189, 9.783, 13.582], [0.674, 1.525, 14.349], [3.253, 4.883, 0.702], [8.77, 6.623, 8.169], [2.045, 6.745, 11.187], [1.6, 3.498, 11.756], [14.014, 0.079, 10.616], [7.646, 1.009, 10.905], [1.346, 1.631, 8.233], [7.592, 2.163, 2.792], [13.777, 9.605, 5.462], [6.282, 10.18, 4.954], [2.378, 1.633, 4.243], [6.162, 9.243, 9.096], [11.631, 4.856, 11.043], [0.08, 8.637, 13.658], [6.227, 10.417, 13.729], [4.683, 3.685, 2.121], [13.657, 1.043, 1.726], [3.644, 1.577, 2.277], [4.064, 12.411, 4.086], [6.81, 11.374, 9.896], [12.607, 8.394, 2.091], [11.952, 11.921, 8.505], [7.731, 6.063, 2.732], [12.546, 10.822, 2.21], [12.238, 13.637, 11.957], [1.671, 12.39, 1.485], [6.077, 1.511, 7.893]]}}, "notes_on_the_results": {"why_null": "Values of youngs_modulus_gpa, bulk_modulus_gpa and shear_modulus_gpa that aren't known to be sound are left out."}, "run_times": ["melt and quench on a learned NEP in LAMMPS, and an anneal on PET-MAD-S 1.6, of which only 4 hot melts are used here, 6 runs (97 to 103 atoms): 668 to 1,848 s each on 4 vCPUs (AMD EPYC, Intel Xeon).", "r²SCAN+rVV10 dynamics in the DFT code, for one of a quench's four stages, 16 runs (97 to 103 atoms): 249 to 355 s each on one H100.", "r²SCAN+rVV10 relaxation, 4 runs (97 to 103 atoms): 328 to 483 s each on 8 vCPUs (Intel Xeon).", "r²SCAN optical spectrum and HSE06 levels in the DFT code, 4 runs (97 to 103 atoms): 128 to 421 s each on 16 vCPUs (AMD EPYC, Intel Xeon).", "r²SCAN+rVV10 elastic constants in the DFT code, with the ions' moves proposed by the learned potential PET-MAD-S 1.6, 4 runs (97 to 103 atoms): 281 to 602 s each on 16 vCPUs (AMD EPYC, Intel Xeon).", "r²SCAN response to a field in the DFT code, 4 runs (97 to 103 atoms): 20 to 24 s each on one H100.", "r²SCAN+rVV10 force constants in the DFT code, along moves proposed by the learned potential PET-MAD-S 1.6, 4 runs (97 to 103 atoms): 207 to 395 s each on 16 vCPUs (AMD EPYC, Intel Xeon)."]}